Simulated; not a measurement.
{"formula": "InCrF3", "space_group": "P-1", "property": "Bader charges", "method": {"name": "r²SCAN+U+rVV10 (U = 1 eV on Cr), with Bader's analysis of the density", "program": "our DFT code", "known_error": "In our tests on over 100 crystals, our DFT code's and VASP's mean charges of an element differed by 0.01 e in the median, and by about 0.3 e at most, in perchlorates, where our DFT code's match a calculation with all the electrons."}, "notes": ["A Bader charge is not an oxidation state: in a salt it's usually smaller, and in an alloy it also counts how the atoms share the space.", "Our own script averages the atoms' charges, and gives any maximum of the density on a bond between two like atoms of a non-metal or metalloid to those atoms.", "The remaining notes are on the crystal's structure and ground state.", "In our tests on five chlorides and bromides, the gap in r²SCAN with a U was up to 1.5 eV too narrow. We have tested no fluoride, whose gap may be several eV too narrow.", "r²SCAN+U+rVV10 can choose the wrong magnetic order, or give one to a crystal that really has none."], "caution": "The crystal's structure or ground state is in some doubt; see the notes after the results.", "structure": {"cell": {"a": 4.99, "b": 5.039, "c": 6.471, "alpha": 74.56, "beta": 85.32, "gamma": 80.86}, "sites": [["In", "2i", 0.1441, 0.2392, 0.3847], ["Cr", "2i", 0.4194, 0.7139, 0.1267], ["F", "2i", 0.2324, 0.0919, 0.0508], ["F", "2i", 0.3451, 0.6442, 0.8508], ["F", "2i", 0.497, 0.8015, 0.3855]], "relaxed_in": "r²SCAN+U+rVV10 (U = 1 eV on Cr)", "starting_structure": "a calculated one from the Alexandria database"}, "values": {"mean_charges_e": {"In": 0.78, "Cr": 1.58, "F": -0.79}, "mean_basin_volumes_Å3": {"In": 25.3, "Cr": 11.2, "F": 13.6}}, "ground_state": {"method": "r²SCAN+U+rVV10", "program": "our DFT code", "energy_above_hull_meV_per_atom": 154, "magnetic_order": "antiferromagnetic"}, "notes_on_the_results": {"notes": ["The remaining notes are on the crystal's structure and ground state.", "The crystal's relaxation began in space group C2/m with 10 atoms in the primitive cell, and didn't keep that symmetry.", "The pattern of the opposed spins is in doubt, since the order that was lowest in rougher runs seems to lack a change of structure by which the ground state gained.", "Against the structure on which the magnetic orders were first compared, the lowest one's relaxation strains the crystal by up to 21.1% and shifts atoms by up to 0.75 Å."]}, "run_times": {"this_property": ["Our DFT code, r²SCAN+U+rVV10 single point with Bader charges (20 atoms, 120 k-points, spin-polarised): 87 s on 16 vCPUs (AMD EPYC)."]}}